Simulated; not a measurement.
{"formula": "Mn2Sb2O7", "space_group": "P3_121", "property": "Mössbauer parameters", "of": {"nucleus": "121Sb"}, "method": {"name": "r²SCAN", "program": "dft", "known_error": "In our tests its isomer shifts missed 16 measured ones by 0.5 mm/s on average, and its quadrupole couplings missed 83 measured ones of various elements, three of them Sb's, by 10% in the median."}, "notes": ["The parameters are for atoms at rest. Velocities are for the γ ray of 37.13 keV. They are calculated without the U, on the structure and in the magnetic order that r²SCAN+U gave. The coupling is eQVzz, for the ground level's tabulated quadrupole moment Q of −543 mb (Stone, IAEA, INDC(NDS)-0833, 2021). A site's number counts its element's sites in the structure's order.", "The hyperfine field rests on the calculated magnetic order, leaves out its orbital and dipolar parts, and isn't given as a value. At Sb in Pd₂MnSb it was 15% too large (Phys. Rev. C 13, OSTI 7362589).", "The isomer shift is against InSb, from the density at the nucleus by a straight line that is fitted to the measured shifts of 16 sites. In our tests that line put InSb itself at +0.47 mm/s, and not at zero. How well it ranks similar crystals hasn't been tested.", "Spin–orbit coupling is left out, which can move the gradients at and beside Sb. In our tests it moved some heavy elements' by next to nothing, and Bi's in Bi₂Se₃ by over half.", "The gradients are those of the magnetic state, whose order, uneven filling of the orbitals or slight distortion can give a site a gradient or an asymmetry that the structure's symmetry forbids.", "The remaining notes are on the crystal's structure and ground state.", "In our tests on oxides of divalent Mn or Ni, the gap in r²SCAN with a U was mostly too narrow, by up to 1.8 eV.", "r²SCAN+U can choose the wrong magnetic order, or give one to a crystal that really has none."], "caution": "The crystal's structure or ground state is in some doubt; see the notes after the results.", "values": {"sites": {"Sb1": {"isomer_shift_mm_per_s": 8.45, "quadrupole_coupling_mm_per_s": -1.71, "Vzz_1e21_V_per_m2": 3.9, "asymmetry": 0.12, "Vzz_axis": "at 50° to its shortest bond (to O)", "contact_hyperfine_field_T": null}, "Sb2": {"isomer_shift_mm_per_s": 7.8, "quadrupole_coupling_mm_per_s": 3.71, "Vzz_1e21_V_per_m2": -8.47, "asymmetry": 0.38, "Vzz_axis": "along c (towards a neighbouring O)", "contact_hyperfine_field_T": null}, "Sb3": {"isomer_shift_mm_per_s": 8.85, "quadrupole_coupling_mm_per_s": 0.87, "Vzz_1e21_V_per_m2": -1.98, "asymmetry": 0.77, "Vzz_axis": "towards a neighbouring O", "contact_hyperfine_field_T": null}}, "mean_isomer_shift_mm_per_s": 8.49}, "structure": {"cell": {"a": 7.237, "c": 17.362}, "sites": [["Mn", "3a", 0.132, 0, "1/3"], ["Mn", "3b", 0.1816, 0, "5/6"], ["Mn", "6c", 0.1244, 0.4873, 0.3302], ["Sb", "3a", 0.6874, 0, "1/3"], ["Sb", "3b", 0.6664, 0, "5/6"], ["Sb", "6c", 0.1635, 0.5002, 0.8293], ["O", "6c", 0.031, 0.2286, 0.5298], ["O", "6c", 0.0373, 0.1848, 0.0545], ["O", "6c", 0.0558, 0.6126, 0.4645], ["O", "6c", 0.0589, 0.6896, 0.0535], ["O", "6c", 0.1529, 0.5605, 0.72], ["O", "6c", 0.1751, 0.435, 0.9374], ["O", "6c", 0.1974, 0.5544, 0.1905]], "relaxed_in": "r²SCAN+U (U = 1.7 eV on Mn)", "starting_structure": "a measured one from the Crystallography Open Database"}, "ground_state": {"method": "r²SCAN+U", "program": "dft", "energy_above_hull_meV_per_atom": 21, "magnetic_order": "ferrimagnetic", "kind_of_order_is_decided_in_this_method": false}, "notes_on_the_results": {"notes": ["At Sb1 the calculation gives a contact hyperfine field of −11.4 T, counted as positive along the crystal's net spin moment.", "At Sb2 the calculation gives a contact hyperfine field of −1.1 T, counted as positive along the crystal's net spin moment.", "At Sb3 the calculation gives a contact hyperfine field of −1.6 to +0.1 T, counted as positive along the crystal's net spin moment.", "By Löwdin's projections, Sb1's valence shell holds 0.97 s and 1.78 p electrons, of which the p orbital along the axis of Vzz holds 0.60 electrons, and the two across it 0.59 each on average; Sb2's valence shell holds 1.01 s and 1.79 p electrons, of which the p orbital along the axis of Vzz holds 0.60 electrons, and the two across it 0.59 each on average; Sb3's valence shell holds 0.95 s and 1.78 p electrons, of which the p orbital along the axis of Vzz holds 0.59 electrons, and the two across it 0.59 each on average. These counts move charge from anions to cations, so they compare only between sites with like neighbours, and to about 0.03 electron. In our tests an imbalance of under 0.2 electron followed the gradient poorly. In a few test crystals an s electron was worth about −19 mm/s of shift, and a p electron +1.", "The remaining notes are on the crystal's structure and ground state.", "The magnetic order is undecided, since the lowest states are too close to rank with confidence.", "The gap depends on the order: in r²SCAN+U and on the same k-points, another state, with a net moment of 5.0 μB per formula unit, has a gap that is 0.08 eV narrower."]}, "run_times": {"this_property": ["r²SCAN single point, 2 runs (66 atoms, spin-polarised): 34 s (36 k-points) and 63 s (75 k-points) on 16 vCPUs (AMD EPYC).", "r²SCAN single point with electric field gradients (66 atoms, 75 k-points, spin-polarised): 3.5 min on 16 vCPUs (AMD EPYC).", "r²SCAN single point (66 atoms, 75 k-points, spin-polarised): 4.8 min on 16 vCPUs (AMD EPYC).", "Together these used 2.6 vCPU-hours."]}}